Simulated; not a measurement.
{"formula": "YBiCr2O8", "space_group": "F222", "property": "magnetic ground state among collinear orders", "method": {"name": "r²SCAN+U (U = 1 eV on Cr)", "program": "dft", "known_error": "On oxides and halides with a U in our tests, it told rightly whether a magnet has a net moment or is an antiferromagnet in 158 of 184, missed measured ordered moments by 0.3 μB on average, and gave an order to 10 of 11 that really have none. Its competing phases and elements may have used one too. Put on one zero, their energies agreed within 0.13 meV per atom in nine of ten, but about one magnetic run in fifty ended in another state."}, "notes": ["The moments are spins alone, and a site's is that within a sphere whose radius is about 0.4 of its atom's shortest bond.", "A label such as Cr1 counts that element's sites, in the structure's order.", "The values with spin–orbit coupling rest on a further run, with no atom moved and the spins started along c. All the others leave it out.", "With a U, an order of the d orbitals can distort a crystal far more than it really does."], "caution": "Some of these results are doubtful; see the notes after them.", "structure": {"cell": {"a": 6.331, "b": 10.078, "c": 10.277}, "sites": [["Y", "4a", 0, 0, 0], ["Bi", "4c", 0.25, 0.25, 0.25], ["Cr", "4b", 0, 0, 0.5], ["Cr", "4d", 0.25, 0.25, 0.75], ["O", "16k", 0.081, 0.1597, 0.8431], ["O", "16k", 0.1753, 0.093, 0.4147]], "relaxed_in": "r²SCAN+U (U = 1 eV on Cr)", "starting_structure": "a calculated one, made by putting other elements into a structure from the Materials Project or the Crystallography Open Database and relaxing it with the learned potential PET-OMat"}, "values": {"magnetic_order": "ferromagnetic", "kind_of_order_is_decided_in_this_method": true, "net_moment_μB_per_formula_unit": 2.0, "magnetisation_T": 0.14, "site_moments_μB": {"Cr1": 0.81, "Cr2": 0.83}, "with_spin_orbit": {"sizes_of_spin_moments_μB": {"Cr": 0.82}, "net_spin_moment_μB_per_formula_unit": 1.99}, "without_it_on_the_same_k_points": {"sizes_of_spin_moments_μB": {"Cr": 0.82}, "net_spin_moment_μB_per_formula_unit": 2.0}, "list_of_orders": [{"order": "parallel spins", "energy_meV_per_magnetic_atom": 0}, {"order": "spins opposed in 1/4 of the Cr1–Cr2 pairs at 3.93 Å, half of the Cr1–Cr1 pairs at 5.95 Å and half at 6.04 Å", "energy_meV_per_magnetic_atom": 4.2}, {"order": "spins opposed in half of the Cr1–Cr2 pairs at 3.93 Å, all of the Cr1–Cr1 pairs at 5.95 Å and all at 6.04 Å", "energy_meV_per_magnetic_atom": 6.9}, {"order": "spins opposed in all of the Cr1–Cr2 pairs at 3.93 Å, none of the Cr1–Cr1 pairs at 5.95 Å and none at 6.04 Å", "energy_meV_per_magnetic_atom": 12.5}]}, "ground_state": {"method": "r²SCAN+U", "program": "dft", "energy_above_hull_meV_per_atom": 48}, "notes_on_the_results": {"notes": ["By their coarse meshes of k-points, the list's energies can be several meV off.", "The crystal's relaxation began in space group I-4m2 with 12 atoms in the primitive cell, and didn't keep that symmetry.", "This is the lowest state found from 14 collinear starts. The list's distances and energies, per Cr, are from rougher runs with fewer k-points, on the structure relaxed from parallel spins. With the two compared states relaxed and with the full k-points, the best other state of short period lies 6.6 meV per Cr higher. An order that turns over less often, as with two layers up and two down, lies closer to parallel spins, at +4.2 meV per Cr with the full k-points, but isn't counted as the best other state. The list leaves out further states, from +7.7 up.", "The electrons with a U may settle in several states, and this is the lowest that a search found in this cell. The orbitals with a U have less symmetry than the starting structure, and the atoms were free to follow.", "In our tests on oxides of tetravalent or pentavalent Cr, so narrow a gap in r²SCAN with a U was typically a quarter of HSE06's. So it may be several times too narrow, though the only one that we could set against measurement was too wide."]}}